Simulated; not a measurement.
{"formula": "Mn4AuGeC2", "space_group": "P-6m2", "property": "magnetic ground state among collinear orders", "method": {"name": "r²SCAN", "program": "dft", "known_error": "On metals of V to Ni other than oxides and halides in our tests, it told rightly whether a magnet has a net moment or is an antiferromagnet in 82 of 96, made strong magnets' net moments 14% too large on average, and gave moments to 13 of 22 that have no magnetic order. Its competing phases and elements may have used any of our builds. Put on one zero, their energies agreed within 0.13 meV per atom in nine of ten, but about one magnetic run in fifty ended in another state."}, "notes": ["The moments are spins alone, and a site's is that within a sphere whose radius is about 0.4 of its atom's shortest bond.", "A label such as Mn1 counts that element's sites, in the structure's order.", "The values with spin–orbit coupling rest on a further run, with no atom moved and the spins started along c. All the others leave it out.", "Plain r²SCAN's moments in the antiferromagnetic metals that we tested were about right where the measured ones are large, but 1 to 2 μB too high where those are about 2 μB or less. Plain r²SCAN also gives moments, small or large, to many metals that have no magnetic order."], "caution": "Some of these results are doubtful; see the notes after them.", "values": {"magnetic_order": "antiferromagnetic", "kind_of_order_is_decided_in_this_method": false, "net_moment_μB_per_formula_unit": 0.0, "site_moments_μB": {"Mn1": [2.35, -2.35], "Mn2": [2.63, -2.63], "Au": [0.07, -0.07], "C": [0.27, -0.27]}, "with_spin_orbit": {"sizes_of_spin_moments_μB": {"Mn": {"from": 2.34, "to": 2.64}, "C": 0.27}}, "without_it_on_the_same_k_points": {"sizes_of_spin_moments_μB": {"Mn": {"from": 2.35, "to": 2.64}, "C": 0.27}}, "list_of_orders": [{"order": "the ground state's order (spins opposed in none of the Mn1–Mn2 pairs at 2.73 Å, all of the Mn1–Mn1 pairs at 3.96 Å and none of the Mn2–Mn2 pairs at 4.41 Å)", "energy_meV_per_magnetic_atom": -2.3}, {"order": "parallel spins", "energy_meV_per_magnetic_atom": 0}, {"order": "spins opposed in none of the Mn1–Mn2 pairs at 2.73 Å, none of the Mn1–Mn1 pairs at 3.96 Å and all of the Mn2–Mn2 pairs at 4.41 Å", "energy_meV_per_magnetic_atom": 4.4}, {"order": "spins opposed in all of the Mn1–Mn2 pairs at 2.73 Å, all of the Mn1–Mn1 pairs at 3.96 Å and none of the Mn2–Mn2 pairs at 4.41 Å", "energy_meV_per_magnetic_atom": 41}]}, "structure": {"cell": {"a": 2.92, "c": 12.66}, "sites": [["Mn", "2g", 0, 0, 0.344], ["Mn", "2h", "1/3", "2/3", 0.1744], ["Au", "1a", 0, 0, 0], ["Ge", "1d", "1/3", "2/3", 0.5], ["C", "2i", "2/3", "1/3", 0.2577]], "relaxed_in": "r²SCAN", "starting_structure": "a calculated one from the Open Quantum Materials Database"}, "ground_state": {"method": "r²SCAN", "program": "dft", "energy_above_hull_meV_per_atom": 125}, "notes_on_the_results": {"notes": ["By their coarse meshes of k-points, the list's energies can be several meV off.", "The magnetic order is undecided, since the lowest states are too close to rank with confidence. One of them has a net moment of 10.5 μB per formula unit, and the values are for another. Spins are parallel out to 2.92 Å, and opposed in all of the Mn1–Mn1 pairs at 3.95 Å and in none of the Mn1–Mn2 pairs at 4.00 Å.", "This is the lowest state found from 25 collinear starts. The list's distances and energies, per Mn, are from rougher runs with fewer k-points, on the structure relaxed from parallel spins. With the two compared states relaxed and with the full k-points, this state lies 3.0 meV per Mn below parallel spins. The list leaves out further states, from +13.6 up."]}}